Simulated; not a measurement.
{"formula": "La2CoCuN", "space_group": "P4/mmm", "property": "electric field gradients and quadrupole couplings", "method": {"name": "r²SCAN", "program": "dft", "known_error": "In our tests on 74 crystals, none a known magnet or with a U, 83 quadrupole couplings lay typically 10% from the measured ones, but small ones can be far off, and in four salts with nearly degenerate d orbitals Fe's Mössbauer splittings were mostly 1.6 to 3 times too large."}, "notes": ["The gradients are for atoms at rest. Vzz is the tensor's principal value of largest size. A coupling is the size of eQVzz/h, for the isotope's tabulated quadrupole moment Q (Stone, IAEA, INDC(NDS)-0833, 2021).", "The gradients are those of the magnetic state, whose order, uneven filling of the orbitals or slight distortion can give a site a gradient or an asymmetry that the structure's symmetry forbids. Where it makes a site's atoms differ, the largest is given. An NQR line leaves out the hyperfine field of that order, which would split it.", "The remaining notes are on the crystal's structure and ground state.", "r²SCAN can give a metal moments that are too large, or that the real one lacks, and can choose the wrong order."], "caution": "Some of these results are doubtful; see the notes after them.", "structure": {"cell": {"a": 5.209, "c": 3.644}, "sites": [["La", "2e", 0, 0.5, 0.5], ["Co", "1a", 0, 0, 0], ["Cu", "1c", 0.5, 0.5, 0], ["N", "1b", 0, 0, 0.5]], "relaxed_in": "r²SCAN", "starting_structure": "a calculated one from the Alexandria database"}, "values": {"sites": {"La": {"Vzz_1e21_V_per_m2": -26.8, "asymmetry": 0.05, "isotope": "139La", "quadrupole_coupling_size_MHz": 134, "highest_NQR_line_MHz": 28.6}, "Co": {"Vzz_1e21_V_per_m2": -7.56, "asymmetry": 0.14, "isotope": "59Co", "quadrupole_coupling_size_MHz": 76.8, "highest_NQR_line_MHz": 16.4}, "Cu": {"Vzz_1e21_V_per_m2": -0.67, "asymmetry": 0.95, "Vzz_axis": "at right angles to c", "isotope": "63Cu", "quadrupole_coupling_size_MHz": 3.54, "highest_NQR_line_MHz": 2.02}, "N": {"Vzz_1e21_V_per_m2": 0.2, "asymmetry": 0.09, "isotope": "14N", "quadrupole_coupling_size_MHz": 0.096, "highest_NQR_line_MHz": 0.075}}}, "ground_state": {"method": "r²SCAN", "program": "dft", "energy_above_hull_meV_per_atom": 114, "magnetic_order": "antiferromagnetic"}, "notes_on_the_results": {"notes": ["At Cu, a coarser mesh of k-points changes the gradient by 12%.", "By Löwdin's projections, Cu's d orbitals hold 9.72 electrons, and dxy + dx²−y² − (dxz + dyz)/2 − dz² is −0.01, with z along the axis of Vzz. These counts move charge from anions to cations, so they compare only between sites with like neighbours, and to about 0.03 electron. A positive imbalance makes Vzz more positive, but uneven p orbitals, which aren't counted, often outweigh it.", "At La, Co and N, a coarser mesh of k-points may change the gradient by up to a quarter, or by 0.04 × 10²¹ V/m² where it is small.", "Where the asymmetry is near 1, Vzz's sign and axis say little."]}, "run_times": {"this_property": ["r²SCAN single point with electric field gradients, 2 runs (10 atoms, spin-polarised): 38 s (936 k-points) and 58 s (2,016 k-points) on 16 vCPUs (Intel Xeon).", "r²SCAN single point (10 atoms, 420 k-points, spin-polarised): 47 s on 16 vCPUs (Intel Xeon).", "Together these used 38 vCPU-minutes."]}}